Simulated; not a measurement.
{"formula": "Co6Ga5Ge", "space_group": "Cmmm", "property": "orbital make-up of the electronic states", "method": {"name": "r²SCAN, with Löwdin's projections of the states", "program": "our DFT code", "known_error": "In our tests on 61 crystals, our DFT code and VASP agreed within 0.05 eV on a centre and 1 point on a share nine times in ten, but another choice of orbitals often changes a share by 10 to 60% of itself, and typically moves a centre by 0.1 eV, or by 0.3 for an early metal's d and 0.7 for a metal's p."}, "notes": ["Our DFT code projects the states on free atoms' orbitals, made orthogonal by Löwdin's method, and our own script averages over energy, so counts and shares are approximate.", "A shell's centre is the mean energy of the middle 80% of its filled states, over all its element's atoms, and its marks are the means around their 10% and 90% points. Its count includes its share of the bonds, so a formally empty shell has one too.", "Energies are from the Fermi level, and states are counted down to −12 eV, or −17 for Ga 4s, Ga 4p, Ge 4s and Ge 4p. A shell may have gaps between its marks, so its centre is a mean and needn't be a level. Weight in a distant band can pull a mark far out, and the centre too.", "Densities of states are of both spins, and are converged to about 5%, except beside narrow peaks and in dips. Those at the Fermi level are averaged over about 0.1 eV, so beside a steep edge they take in its tail.", "The rest of the states lies in shells that aren't named, such as most elements' outer s, or in no orbital, as between the atoms. Most metals' empty p shells aren't projected on, so their neighbours' counts and shares take in part of that weight.", "The remaining notes are on the crystal's structure and ground state.", "r²SCAN puts the magnetic metals Cr, Fe and Co too low in energy beside many of their compounds, so one that has been made can seem unstable, most of all where that element is among its competing phases.", "r²SCAN can give a metal moments that are too large, or that the real one lacks, and can choose the wrong order."], "caution": "The crystal's structure or ground state is in some doubt; see the notes after the results.", "structure": {"cell": {"a": 4.02, "b": 12.071, "c": 5.783}, "sites": [["Co", "4k", 0, 0, 0.2574], ["Co", "8n", 0, 0.3363, 0.2515], ["Ga", "2b", 0.5, 0, 0], ["Ga", "4i", 0, 0.1667, 0], ["Ga", "4j", 0, 0.1702, 0.5], ["Ge", "2c", 0.5, 0, 0.5]], "relaxed_in": "r²SCAN", "starting_structure": "a calculated one from the Alexandria database"}, "values": {"filled_shells": {"Co 3d": {"electrons_per_atom": 8.0, "centre_eV": -1.99, "lower_mark_eV": -4.1, "upper_mark_eV": -0.8}, "Ga 4s": {"electrons_per_atom": 1.0, "centre_eV": -7.98, "lower_mark_eV": -11.1, "upper_mark_eV": -4.6}, "Ga 4p": {"electrons_per_atom": 2.4, "centre_eV": -4.83, "lower_mark_eV": -9.7, "upper_mark_eV": -1.6}, "Ge 4s": {"electrons_per_atom": 1.3, "centre_eV": -10.19, "lower_mark_eV": -12.6, "upper_mark_eV": -5.8}, "Ge 4p": {"electrons_per_atom": 2.9, "centre_eV": -5.13, "lower_mark_eV": -8.9, "upper_mark_eV": -2.0}}, "states_at_the_fermi_level_per_eV_per_atom": 0.26, "mean_states_per_eV_per_atom_in_ranges_from_the_fermi_level": {"−1.5 to 0 eV": 1.07, "−0.3 to 0 eV": 0.31, "0 to 0.3 eV": 0.25, "0 to 1.5 eV": 0.47}, "shares_at_the_fermi_level_percent": {"Co 3d": 70, "Ga 4p": 16, "Ge 4p": 4, "Ga 4s": 2, "Ge 4s": 1, "the rest": 7}, "states_at_the_fermi_level_per_eV_per_atom_of_its_element": {"Co 3d": 0.37, "Ga 4s": 0.014, "Ga 4p": 0.1, "Ge 4s": 0.023, "Ge 4p": 0.12}}, "ground_state": {"method": "r²SCAN", "program": "our DFT code", "energy_above_hull_meV_per_atom": 24, "magnetic_order": "antiferromagnetic"}, "notes_on_the_results": {"notes": ["Within 1.5 eV of the Fermi level the density of states, per eV and atom and averaged over about 0.1 eV, is highest (2.17) at the lower end of that range. Within 1.5 eV of the Fermi level it is lowest (0.23) at +0.10 eV.", "The remaining notes are on the crystal's structure and ground state.", "In its magnetic order, a distortion strains the crystal by up to 1.7%, which is averaged out in the structure that is given."]}, "run_times": {"this_property": ["Our DFT code, r²SCAN single point with density of states (24 atoms, 180 k-points, 1,188-point k-mesh for the density of states, spin-polarised): 5.0 min on 16 vCPUs (AMD EPYC)."]}}